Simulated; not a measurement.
{"formula": "LiMg4Os2H13", "space_group": "P6_3/mmc", "property": "point defect", "of": {"defect": "Zn on Li's site"}, "method": {"name": "HSE06 supercell at one k-point, with the atoms held where r²SCAN left them after a search in PBEsol, and corrected for its size", "program": "VASP 6.6.1, with our DFT code for the band gap and the permittivities, and pydefect 0.10.1 for the correction"}, "notes": ["Charges from +1 to −1 were calculated, in a supercell of 160 atoms whose images lie 9.4 Å apart. There, at one mean-value k-point, away from Γ, VASP relaxed twelve defect structures with PBEsol, and then, with r²SCAN, the best at each charge that the defect held. A relaxation stops, often at its first step in the second functional, once it is predicted to gain under 4 meV more in the first or 8 meV in the second, and that gain is counted. One that runs out of steps may have up to 50 meV left. The size correction (after Kumagai and Oba) uses a static permittivity of 8.5 to 18.9 by axis.", "In such a compound of Os, HSE06's gap may be too wide as well as too narrow, and the levels' depths err with it.", "The remaining notes are on the crystal's structure and ground state.", "The gap in r²SCAN is typically 20 to 30% too narrow, by our tests.", "With spin–orbit coupling a gap in r²SCAN is usually too narrow, so it needn't be nearer the real one than the gap without."], "caution": "Some of these results are doubtful; see the notes after them.", "values": {"host_band_gap_eV": 4.59, "stable_charges": [1, -1], "transition_levels": [{"charges": "+1/-1", "above_valence_band_eV": 3.52, "below_conduction_band_eV": 1.07}]}, "structure": {"cell": {"a": 4.696, "c": 18.359}, "sites": [["Li", "2c", "1/3", "2/3", 0.25], ["Mg", "4e", 0, 0, 0.1493], ["Mg", "4f", "1/3", "2/3", 0.5525], ["Os", "4f", "1/3", "2/3", 0.1046], ["H", "2b", 0, 0, 0.25], ["H", "12k", 0.1648, 0.3296, 0.0514], ["H", "12k", 0.4992, 0.9984, 0.1604]], "relaxed_in": "r²SCAN", "starting_structure": "a calculated one from the Materials Project"}, "ground_state": {"method": "r²SCAN", "program": "our DFT code", "energy_above_hull_meV_per_atom": 0, "magnetic_order": "none"}, "notes_on_the_results": {"notes": ["VASP then ran HSE06 on four of the defect's structures and on the perfect cell, with the atoms held. Those are the states that were stable in r²SCAN or might become so, and the hybrid hasn't tested any other charge. The valence-band top is the perfect cell's highest level, moved by r²SCAN's step from its k-point to the true top, and the gap of 4.6 eV is HSE06's by our DFT code. These values leave out spin–orbit coupling, which narrows the ground state's gap by 0.13 eV.", "As the Fermi level rises through the gap, the defect's charge goes from +1 to −1. (+1/−1) lies 3.52 eV above the valence-band top and 1.07 eV below the conduction-band bottom. It takes more than one electron at once (negative U), and there the charge 0 lies 0.61 eV higher.", "Counting from the valence-band top, the study from r²SCAN's energies, in the same gap, has (+1/−1) at 3.51 eV.", "At a charge of +1, it has 7 H at 2.01 to 2.44 Å, where Li had 6 H at 2.13 Å, and lies 0.5 Å off the site. At a charge of −1, it has 7 H at 1.96 to 2.32 Å, where Li had 6 H at 2.13 Å (of which 4 H are now 3.60 to 3.62 Å away), and lies 2.4 Å off the site.", "At a charge of −1 it has moved so far that it is really an interstitial beside a vacancy. Only the nearest neighbours are listed, so longer bonds may be left out."], "on_the_method": {"known_error": "Twenty donors' levels were 0.13 eV from measured ones on average, but the eight deeper than 0.1 eV were 0.3 off and the worst 1.2."}}, "run_times": {"this_property": ["Our DFT code, HSE06 single point with band energies (40 atoms, 16 k-points, bands at 1 k-point): 35 s on 16 vCPUs (AMD EPYC).", "Our DFT code, r²SCAN single point with band energies (40 atoms, 72 k-points, bands at 4 k-points): 14 s on 4 vCPUs (AMD EPYC).", "Our DFT code, r²SCAN DFPT Γ-point phonons, permittivity and Born charges with their ground state (40 atoms, 50 k-points, further k-points of its own for the field's response): 68 s on 16 vCPUs (AMD EPYC).", "pydefect, finite-size charge corrections, 20 runs: 2 to 12 s each on 4 vCPUs, summing to 81 s.", "Its runs, timed or not, include those on the perfect crystal, and the semilocal search for the defect's structures."]}}